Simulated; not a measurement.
{"series": "Core levels of the products of the adsorption of AcOH on the hydroxylated (100) faces of Si and Ge", "what_changes": "the share of Ge", "about": "These values are gathered from the members' own records, and the series may have further members that aren't given here. A pair of members is compared in the methods that have both. The methods disagree on it if two put it in opposite orders, each by more than any stated margin, and it's otherwise too close to tell if one is within that margin. Signs are counted likewise. A percentage is null where the mean size is within the margin. Agreement between methods doesn't show that they're right.", "quantities": [{"quantity": "O 1s binding energy from the clean face's vacuum level, in eV", "methods_and_checks": ["Plane-wave PAW DFT in VASP 6.6.1, as the difference of total energies with and without a core hole, corrected on a surface for the hole's periodic images. Each functional takes the same structure, which r²SCAN+rVV10 in our DFT code relaxed, mostly from a learned potential's proposal. Each element's binding energies are tied to one measured line, so the functionals' agreement on their size shows little, and it's their changes between members that test them. The runs have a frozen core, and on our test molecules r²SCAN's 2p shifts of Al, Si, P and S were on average 6 to 7% larger than all-electron PySCF's, by up to 0.6 eV, and some metals' were off by as large a share or more. A small shift whose initial- and final-state parts nearly cancel can be off by a larger one. A member with unlike atoms of an element gives the sort that its note names. Unless the quantity names an element, that atom can be of another element from one member to the next, as the one that binds comes first. Outside metals each face has its own zero, its vacuum level, so a change of binding energy between faces includes that of their potentials, and spectra wouldn't show it as it stands. Members can differ in their site and coverage, and their own records have the known errors."], "members": [{"member": "Si(100)-(2×1), with one OH and one H on each dimer, and every OH on the same side of the row", "note": "1s of O in C2H4O2, bonded to C, and to Si of the surface", "r²SCAN": 536.19, "HSE06": 536.16, "PBEsol": 536.24}, {"member": "Si₀.₅Ge₀.₅(100), with OH on each dimer's Si and H on its Ge, on alternate sides of the row", "note": "1s of O in C2H4O2, bonded to C, and to Si of the surface", "r²SCAN": 536.28, "HSE06": 536.23, "PBEsol": 536.33}], "agreement": {"margin": 0.1, "all methods": {"on_each_member's_sign": {"disagree": 0}, "on_each_pair's_order": {"agree": 0, "disagree": 0, "too_close_to_tell": 1}}, "HSE06 against r²SCAN": {"on_each_member's_sign": {"disagree": 0}, "on_each_pair's_order": {"agree": 0, "disagree": 0, "too_close_to_tell": 1}, "mean_difference": -0.04, "mean_absolute_difference_as_percent_of_the_mean_size": 0.0, "mean_absolute_difference_in_changes_between_members_as_percent_of_their_mean_size": null}, "PBEsol against r²SCAN": {"on_each_member's_sign": {"disagree": 0}, "on_each_pair's_order": {"agree": 0, "disagree": 0, "too_close_to_tell": 1}, "mean_difference": 0.05, "mean_absolute_difference_as_percent_of_the_mean_size": 0.0, "mean_absolute_difference_in_changes_between_members_as_percent_of_their_mean_size": null}}}, {"quantity": "shift from free AcOH's O bonded to C, in eV", "methods_and_checks": ["Plane-wave PAW DFT in VASP 6.6.1, as the difference of total energies with and without a core hole, corrected on a surface for the hole's periodic images. Each functional takes the same structure, which r²SCAN+rVV10 in our DFT code relaxed, mostly from a learned potential's proposal. Each element's binding energies are tied to one measured line, so the functionals' agreement on their size shows little, and it's their changes between members that test them. The runs have a frozen core, and on our test molecules r²SCAN's 2p shifts of Al, Si, P and S were on average 6 to 7% larger than all-electron PySCF's, by up to 0.6 eV, and some metals' were off by as large a share or more. A small shift whose initial- and final-state parts nearly cancel can be off by a larger one. A member with unlike atoms of an element gives the sort that its note names. Unless the quantity names an element, that atom can be of another element from one member to the next, as the one that binds comes first. Outside metals each face has its own zero, its vacuum level, so a change of binding energy between faces includes that of their potentials, and spectra wouldn't show it as it stands. Members can differ in their site and coverage, and their own records have the known errors."], "members": [{"member": "Si(100)-(2×1), with one OH and one H on each dimer, and every OH on the same side of the row", "note": "1s of O in C2H4O2, bonded to C, and to Si of the surface; counted from free AcOH's O bonded to C", "HSE06": -2.04, "PBEsol": -2.02}, {"member": "Si₀.₅Ge₀.₅(100), with OH on each dimer's Si and H on its Ge, on alternate sides of the row", "note": "1s of O in C2H4O2, bonded to C, and to Si of the surface; counted from free AcOH's O bonded to C", "HSE06": -1.96, "PBEsol": -1.93}]}, {"quantity": "C 1s binding energy from the clean face's vacuum level, in eV", "methods_and_checks": ["Plane-wave PAW DFT in VASP 6.6.1, as the difference of total energies with and without a core hole, corrected on a surface for the hole's periodic images. Each functional takes the same structure, which r²SCAN+rVV10 in our DFT code relaxed, mostly from a learned potential's proposal. Each element's binding energies are tied to one measured line, so the functionals' agreement on their size shows little, and it's their changes between members that test them. The runs have a frozen core, and on our test molecules r²SCAN's 2p shifts of Al, Si, P and S were on average 6 to 7% larger than all-electron PySCF's, by up to 0.6 eV, and some metals' were off by as large a share or more. A small shift whose initial- and final-state parts nearly cancel can be off by a larger one. A member with unlike atoms of an element gives the sort that its note names. Unless the quantity names an element, that atom can be of another element from one member to the next, as the one that binds comes first. Outside metals each face has its own zero, its vacuum level, so a change of binding energy between faces includes that of their potentials, and spectra wouldn't show it as it stands. Members can differ in their site and coverage, and their own records have the known errors."], "members": [{"member": "Si(100)-(2×1), with one OH and one H on each dimer, and every OH on the same side of the row", "note": "1s of C in C2H4O2, bonded to 2 O and C, and to Si of the surface", "r²SCAN": 291.72, "HSE06": 291.84, "PBEsol": 291.74}, {"member": "Si₀.₅Ge₀.₅(100), with OH on each dimer's Si and H on its Ge, on alternate sides of the row", "note": "1s of C in C2H4O2, bonded to 2 O and C, and to Ge of the surface", "r²SCAN": 291.77, "HSE06": 291.88, "PBEsol": 291.8}], "agreement": {"margin": 0.1, "all methods": {"on_each_member's_sign": {"disagree": 0}, "on_each_pair's_order": {"agree": 0, "disagree": 0, "too_close_to_tell": 1}}, "HSE06 against r²SCAN": {"on_each_member's_sign": {"disagree": 0}, "on_each_pair's_order": {"agree": 0, "disagree": 0, "too_close_to_tell": 1}, "mean_difference": 0.115, "mean_absolute_difference_as_percent_of_the_mean_size": 0.0, "mean_absolute_difference_in_changes_between_members_as_percent_of_their_mean_size": null}, "PBEsol against r²SCAN": {"on_each_member's_sign": {"disagree": 0}, "on_each_pair's_order": {"agree": 0, "disagree": 0, "too_close_to_tell": 1}, "mean_difference": 0.025, "mean_absolute_difference_as_percent_of_the_mean_size": 0.0, "mean_absolute_difference_in_changes_between_members_as_percent_of_their_mean_size": null}}}, {"quantity": "shift from free AcOH's C bonded to 2 O and C, in eV", "methods_and_checks": ["Plane-wave PAW DFT in VASP 6.6.1, as the difference of total energies with and without a core hole, corrected on a surface for the hole's periodic images. Each functional takes the same structure, which r²SCAN+rVV10 in our DFT code relaxed, mostly from a learned potential's proposal. Each element's binding energies are tied to one measured line, so the functionals' agreement on their size shows little, and it's their changes between members that test them. The runs have a frozen core, and on our test molecules r²SCAN's 2p shifts of Al, Si, P and S were on average 6 to 7% larger than all-electron PySCF's, by up to 0.6 eV, and some metals' were off by as large a share or more. A small shift whose initial- and final-state parts nearly cancel can be off by a larger one. A member with unlike atoms of an element gives the sort that its note names. Unless the quantity names an element, that atom can be of another element from one member to the next, as the one that binds comes first. Outside metals each face has its own zero, its vacuum level, so a change of binding energy between faces includes that of their potentials, and spectra wouldn't show it as it stands. Members can differ in their site and coverage, and their own records have the known errors."], "members": [{"member": "Si(100)-(2×1), with one OH and one H on each dimer, and every OH on the same side of the row", "note": "1s of C in C2H4O2, bonded to 2 O and C, and to Si of the surface; counted from free AcOH's C bonded to 2 O and C", "r²SCAN": -3.54, "HSE06": -3.64, "PBEsol": -3.43}, {"member": "Si₀.₅Ge₀.₅(100), with OH on each dimer's Si and H on its Ge, on alternate sides of the row", "note": "1s of C in C2H4O2, bonded to 2 O and C, and to Ge of the surface; counted from free AcOH's C bonded to 2 O and C", "r²SCAN": -3.49, "HSE06": -3.59, "PBEsol": -3.37}], "agreement": {"margin": 0.1, "all methods": {"on_each_member's_sign": {"disagree": 0}, "on_each_pair's_order": {"agree": 0, "disagree": 0, "too_close_to_tell": 1}}, "HSE06 against r²SCAN": {"on_each_member's_sign": {"disagree": 0}, "on_each_pair's_order": {"agree": 0, "disagree": 0, "too_close_to_tell": 1}, "mean_difference": -0.1, "mean_absolute_difference_as_percent_of_the_mean_size": 2.8, "mean_absolute_difference_in_changes_between_members_as_percent_of_their_mean_size": null}, "PBEsol against r²SCAN": {"on_each_member's_sign": {"disagree": 0}, "on_each_pair's_order": {"agree": 0, "disagree": 0, "too_close_to_tell": 1}, "mean_difference": 0.115, "mean_absolute_difference_as_percent_of_the_mean_size": 3.3, "mean_absolute_difference_in_changes_between_members_as_percent_of_their_mean_size": null}}}, {"quantity": "shift from free AcOH's O bonded to H and C, in eV", "methods_and_checks": ["Plane-wave PAW DFT in VASP 6.6.1, as the difference of total energies with and without a core hole, corrected on a surface for the hole's periodic images. Each functional takes the same structure, which r²SCAN+rVV10 in our DFT code relaxed, mostly from a learned potential's proposal. Each element's binding energies are tied to one measured line, so the functionals' agreement on their size shows little, and it's their changes between members that test them. The runs have a frozen core, and on our test molecules r²SCAN's 2p shifts of Al, Si, P and S were on average 6 to 7% larger than all-electron PySCF's, by up to 0.6 eV, and some metals' were off by as large a share or more. A small shift whose initial- and final-state parts nearly cancel can be off by a larger one. A member with unlike atoms of an element gives the sort that its note names. Unless the quantity names an element, that atom can be of another element from one member to the next, as the one that binds comes first. Outside metals each face has its own zero, its vacuum level, so a change of binding energy between faces includes that of their potentials, and spectra wouldn't show it as it stands. Members can differ in their site and coverage, and their own records have the known errors."], "members": [{"member": "Si(100)-(2×1), with one OH and one H on each dimer, and every OH on the same side of the row", "note": "1s of O in C2H4O2, bonded to H and C; counted from free AcOH's O bonded to H and C", "r²SCAN": -2.74, "HSE06": -2.76, "PBEsol": -2.75}, {"member": "Si₀.₅Ge₀.₅(100), with OH on each dimer's Si and H on its Ge, on alternate sides of the row", "note": "1s of O in C2H4O2, bonded to H and C; counted from free AcOH's O bonded to H and C", "r²SCAN": -2.55, "HSE06": -2.57, "PBEsol": -2.56}], "agreement": {"margin": 0.1, "all methods": {"on_each_member's_sign": {"disagree": 0}, "on_each_pair's_order": {"agree": 1, "disagree": 0}}, "HSE06 against r²SCAN": {"on_each_member's_sign": {"disagree": 0}, "on_each_pair's_order": {"agree": 1, "disagree": 0}, "mean_difference": -0.02, "mean_absolute_difference_as_percent_of_the_mean_size": 0.8, "mean_absolute_difference_in_changes_between_members_as_percent_of_their_mean_size": 0.0}, "PBEsol against r²SCAN": {"on_each_member's_sign": {"disagree": 0}, "on_each_pair's_order": {"agree": 1, "disagree": 0}, "mean_difference": -0.01, "mean_absolute_difference_as_percent_of_the_mean_size": 0.4, "mean_absolute_difference_in_changes_between_members_as_percent_of_their_mean_size": 0.0}}}, {"quantity": "shift from free AcOH's C bonded to 3 H and C, in eV", "methods_and_checks": ["Plane-wave PAW DFT in VASP 6.6.1, as the difference of total energies with and without a core hole, corrected on a surface for the hole's periodic images. Each functional takes the same structure, which r²SCAN+rVV10 in our DFT code relaxed, mostly from a learned potential's proposal. Each element's binding energies are tied to one measured line, so the functionals' agreement on their size shows little, and it's their changes between members that test them. The runs have a frozen core, and on our test molecules r²SCAN's 2p shifts of Al, Si, P and S were on average 6 to 7% larger than all-electron PySCF's, by up to 0.6 eV, and some metals' were off by as large a share or more. A small shift whose initial- and final-state parts nearly cancel can be off by a larger one. A member with unlike atoms of an element gives the sort that its note names. Unless the quantity names an element, that atom can be of another element from one member to the next, as the one that binds comes first. Outside metals each face has its own zero, its vacuum level, so a change of binding energy between faces includes that of their potentials, and spectra wouldn't show it as it stands. Members can differ in their site and coverage, and their own records have the known errors."], "members": [{"member": "Si(100)-(2×1), with one OH and one H on each dimer, and every OH on the same side of the row", "note": "1s of C in C2H4O2, bonded to 3 H and C; counted from free AcOH's C bonded to 3 H and C", "r²SCAN": -1.99, "PBEsol": -1.99}, {"member": "Si₀.₅Ge₀.₅(100), with OH on each dimer's Si and H on its Ge, on alternate sides of the row", "note": "1s of C in C2H4O2, bonded to 3 H and C; counted from free AcOH's C bonded to 3 H and C", "r²SCAN": -2.18, "HSE06": -2.2, "PBEsol": -2.18}]}, {"quantity": "shift from the substrate's own line, of a surface atom that the species has changed, in eV", "methods_and_checks": ["Plane-wave PAW DFT in VASP 6.6.1, as the difference of total energies with and without a core hole, corrected on a surface for the hole's periodic images. Each functional takes the same structure, which r²SCAN+rVV10 in our DFT code relaxed, mostly from a learned potential's proposal. Each element's binding energies are tied to one measured line, so the functionals' agreement on their size shows little, and it's their changes between members that test them. The runs have a frozen core, and on our test molecules r²SCAN's 2p shifts of Al, Si, P and S were on average 6 to 7% larger than all-electron PySCF's, by up to 0.6 eV, and some metals' were off by as large a share or more. A small shift whose initial- and final-state parts nearly cancel can be off by a larger one. A member with unlike atoms of an element gives the sort that its note names. Unless the quantity names an element, that atom can be of another element from one member to the next, as the one that binds comes first. Outside metals each face has its own zero, its vacuum level, so a change of binding energy between faces includes that of their potentials, and spectra wouldn't show it as it stands. Members can differ in their site and coverage, and their own records have the known errors."], "members": [{"member": "Si(100)-(2×1), with one OH and one H on each dimer, and every OH on the same side of the row", "note": "2p3/2 of surface Si bonded to O and 2 Si, and to O of the species", "r²SCAN": 1.69, "HSE06": 1.67, "PBEsol": 1.5}, {"member": "Si₀.₅Ge₀.₅(100), with OH on each dimer's Si and H on its Ge, on alternate sides of the row", "note": "2p3/2 of surface Si bonded to O, Si and Ge, and to O of the species", "r²SCAN": 1.65, "HSE06": 1.63, "PBEsol": 1.47}], "agreement": {"margin": 0.1, "all methods": {"on_each_member's_sign": {"disagree": 0}, "on_each_pair's_order": {"agree": 0, "disagree": 0, "too_close_to_tell": 1}}, "HSE06 against r²SCAN": {"on_each_member's_sign": {"disagree": 0}, "on_each_pair's_order": {"agree": 0, "disagree": 0, "too_close_to_tell": 1}, "mean_difference": -0.02, "mean_absolute_difference_as_percent_of_the_mean_size": 1.2, "mean_absolute_difference_in_changes_between_members_as_percent_of_their_mean_size": null}, "PBEsol against r²SCAN": {"on_each_member's_sign": {"disagree": 0}, "on_each_pair's_order": {"agree": 0, "disagree": 0, "too_close_to_tell": 1}, "mean_difference": -0.185, "mean_absolute_difference_as_percent_of_the_mean_size": 11.1, "mean_absolute_difference_in_changes_between_members_as_percent_of_their_mean_size": null}}}]}